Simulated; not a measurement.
{"formula": "Ti4SnN2Se", "space_group": "P-6m2", "property": "Mössbauer parameters", "of": {"nucleus": "119Sn"}, "method": {"name": "r²SCAN", "program": "dft", "known_error": "In our tests its isomer shifts missed 27 measured ones by 0.12 mm/s on average, and its splittings were typically a quarter off, and too large for tin(II)."}, "notes": ["The parameters are for atoms at rest. Velocities are for the γ ray of 23.87 keV. The splitting has the sign of eQVzz, for the excited level's tabulated quadrupole moment Q of −132 mb (Stone, IAEA, INDC(NDS)-0833, 2021).", "The isomer shift is against CaSnO₃ or SnO₂, from the density at the nucleus by a straight line that is fitted to the measured shifts of 27 sites. How well it ranks similar crystals hasn't been tested.", "Spin–orbit coupling is left out, which can move the gradients at and beside Sn. In our tests it moved some heavy elements' by next to nothing, and Bi's in Bi₂Se₃ by over half."], "values": {"sites": {"Sn": {"isomer_shift_mm_per_s": 2.05, "quadrupole_splitting_mm_per_s": 2.36, "Vzz_1e21_V_per_m2": -28.5, "asymmetry": 0, "Vzz_axis": "along c"}}}, "structure": {"cell": {"a": 3.212, "c": 12.379}, "sites": [["Ti", "2g", 0, 0, 0.3509], ["Ti", "2h", "1/3", "2/3", 0.1858], ["Sn", "1a", 0, 0, 0], ["N", "2i", "2/3", "1/3", 0.2675], ["Se", "1d", "1/3", "2/3", 0.5]], "relaxed_in": "r²SCAN", "starting_structure": "a calculated one from the Open Quantum Materials Database"}, "ground_state": {"method": "r²SCAN", "program": "dft", "energy_above_hull_meV_per_atom": 43, "magnetic_order": "none"}, "notes_on_the_results": {"notes": ["By Löwdin's projections, Sn's valence shell holds 1.47 s and 2.95 p electrons, of which the p orbital along the axis of Vzz holds 1.26 electrons, and the two across it 0.84 each on average. These counts move charge from anions to cations, so they compare only between sites with like neighbours, and to about 0.03 electron. In our tests such counts followed large changes of a gradient, but not always those of about 10%. In a few test crystals an s electron was worth about +3.6 mm/s of shift, and a p electron −0.4."]}, "run_times": {"this_property": ["r²SCAN single point with electric field gradients (8 atoms, 4,375 k-points): 16 s on 16 vCPUs (AMD EPYC).", "r²SCAN single point with electric field gradients (8 atoms, 2,400 k-points): 42 s on 4 vCPUs (AMD EPYC).", "r²SCAN single point (8 atoms, 900 k-points): 27 s on 4 vCPUs (AMD EPYC).", "Together these used 8.9 vCPU-minutes."]}}